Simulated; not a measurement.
{"formula": "Sr2Ir2Ga2B", "space_group": "C2/m", "property": "orbital make-up of the electronic states", "method": {"name": "r²SCAN, with Löwdin's projections of the states", "program": "our DFT code", "known_error": "In our tests on 61 crystals, our DFT code and VASP agreed within 0.05 eV on a centre and 1 point on a share nine times in ten, but another choice of orbitals often changes a share by 10 to 60% of itself, and typically moves a centre by 0.1 eV, or by 0.3 for an early metal's d and 0.7 for a metal's p."}, "notes": ["Our DFT code projects the states on free atoms' orbitals, made orthogonal by Löwdin's method, and our own script averages over energy, so counts and shares are approximate.", "A shell's centre is the mean energy of the middle 80% of its filled states, over all its element's atoms, and its marks are the means around their 10% and 90% points. Its count includes its share of the bonds, so a formally empty shell has one too.", "Energies are from the Fermi level, and states are counted down to −12 eV, or −17 for Ga 4s, Ga 4p and B 2p. A shell may have gaps between its marks, so its centre is a mean and needn't be a level. Weight in a distant band can pull a mark far out, and the centre too.", "Densities of states are of both spins, and are converged to about 5%, except beside narrow peaks and in dips. Those at the Fermi level are averaged over about 0.1 eV, so beside a steep edge they take in its tail.", "The rest of the states lies in shells that aren't named, such as most elements' outer s, or in no orbital, as between the atoms. Most metals' empty p shells aren't projected on, so their neighbours' counts and shares take in part of that weight.", "The empty d shell of Sr is projected on for the shares, and not for the counts.", "The d shell of Sr is wide enough to take in part of the neighbours' states, so its weight at the Fermi level can be too high.", "These states are calculated without spin–orbit coupling, which would split Ir 5d."], "values": {"filled_shells": {"Ir 5d": {"electrons_per_atom": 8.1, "centre_eV": -2.86, "lower_mark_eV": -5.0, "upper_mark_eV": -1.3}, "Ga 4s": {"electrons_per_atom": 1.4, "centre_eV": -6.21, "lower_mark_eV": -8.0, "upper_mark_eV": -1.7}, "Ga 4p": {"electrons_per_atom": 2.5, "centre_eV": -2.27, "lower_mark_eV": -5.0, "upper_mark_eV": -0.4}, "B 2p": {"electrons_per_atom": 2.4, "centre_eV": -3.29, "lower_mark_eV": -4.7, "upper_mark_eV": -0.8}}, "states_at_the_fermi_level_per_eV_per_atom": 0.44, "mean_states_per_eV_per_atom_in_ranges_from_the_fermi_level": {"−1.5 to 0 eV": 0.49, "−0.3 to 0 eV": 0.53, "0 to 0.3 eV": 0.32, "0 to 1.5 eV": 0.34}, "shares_at_the_fermi_level_percent": {"Ga 4p": 30, "Sr 4d": 25, "Ir 5d": 23, "B 2p": 9, "Ga 4s": 4, "the rest": 9}, "states_at_the_fermi_level_per_eV_per_atom_of_its_element": {"Sr 4d": 0.38, "Ir 5d": 0.35, "Ga 4s": 0.057, "Ga 4p": 0.46, "B 2p": 0.28}}, "structure": {"cell": {"a": 11.662, "b": 4.4, "c": 7.624, "beta": 131.36}, "sites": [["Sr", "4i", 0.435, 0, 0.1788], ["Ir", "4i", 0.2001, 0, 0.3082], ["Ga", "4i", 0.1753, 0, 0.6114], ["B", "2a", 0, 0, 0]], "relaxed_in": "r²SCAN", "starting_structure": "a calculated one from the Alexandria database"}, "ground_state": {"method": "r²SCAN", "program": "our DFT code", "energy_above_hull_meV_per_atom": 0, "magnetic_order": "none"}, "notes_on_the_results": {"notes": ["Within 1.5 eV of the Fermi level the density of states, per eV and atom and averaged over about 0.1 eV, is highest (0.63) at −0.80 eV. Within 1.5 eV of the Fermi level it is lowest (0.24) at +0.90 eV."]}, "run_times": {"this_property": ["Our DFT code, r²SCAN single point with density of states, 2 runs (7 atoms, 9×9×9 k-mesh, 17×17×17 k-mesh for the density of states): 53 to 63 s each on 16 vCPUs (AMD EPYC).", "Of these, the runs added for the analysis of the shells (methods run: r²SCAN) used 14 vCPU-minutes.", "Of these, the runs added for the analysis of the Fermi level (methods run: r²SCAN) used 17 vCPU-minutes.", "A calculation may also rest on runs that weren't added for it."]}}